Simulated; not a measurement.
{"formula": "LaOs4Sb12", "space_group": "Im-3", "property": "sound speeds, the Debye temperature, and rough estimates of the thermal conductivity", "method": {"name": "Christoffel's equation for sound, starting from the crystal as relaxed in revPBE", "program": "dft", "run_in": "revPBE", "by_quantity": ["Debye temperature, longitudinal speed of sound, transverse speed of sound: revPBE, from the elastic constants"], "in_general": "The elastic constants, from strained cells in the ground state's own method, give the speeds and the Debye temperature. Cahill's model gives the conductivity of a glass, and Slack's formula a rough one for the crystal, with no scattering calculated and the anharmonicity guessed from Poisson's ratio. In our test on 51 measured crystals, with r²SCAN's elastic constants, Slack's was typically off by a factor of 2.6, either way. The ground state's own program gives the stresses. Our own scripts fit the elastic constants to them, and apply the published formulas."}, "values": {"longitudinal_sound_speed_of_a_polycrystal_in_km/s": 4.23, "shear_sound_speed_of_a_polycrystal_in_km/s": 2.38, "Debye_mean_of_the_sound_speeds_in_km/s": 2.63, "highest_sound_speed_in_any_direction_in_km/s": 4.58, "lowest_sound_speed_in_any_direction_in_km/s": 2.12, "acoustic_impedance_of_a_polycrystal_in_MRayl": 39.1, "Debye_temperature_from_the_elastic_constants_in_K": 268, "least_lattice_thermal_conductivity_at_300_K_by_Cahill's_model_in_W/(m_K)": 0.56, "lattice_thermal_conductivity_at_300_K_by_Slack's_formula_in_W/(m_K)": null}, "structure": {"cell": {"a": 9.468}, "sites": [["La", "2a", 0, 0, 0], ["Os", "8c", 0.25, 0.25, 0.25], ["Sb", "24g", 0, 0.1573, 0.3394]], "relaxed_in": "revPBE", "starting_structure": "a calculated one from the Materials Project"}, "notes_on_the_results": {"notes": ["Sound, from the elastic constants by the DFT code's revPBE: in a polycrystal 4.23 km/s lengthwise and 2.38 in shear, from a bulk modulus of 95.4 GPa, a shear modulus of 52.5 GPa and a density of 9.24 g/cm³. Its acoustic impedance is 39.1 MRayl.", "The three waves' speeds in km/s are 4.58, 2.12 and 2.12 along a. Over all directions they range from 2.12 to 4.58.", "Debye temperature: 268 K, from a mean speed of 2.63 km/s, which is over the single crystal's directions and weights the slowest waves most.", "Cahill's model gives 0.56 W/(m K) at 300 K for the conductivity that its lattice would have as a glass, which is roughly the least that it could have.", "In revPBE it is a metal, whose electrons carry and scatter heat, so Slack's estimate is left out."]}, "run_times": {"this_calculation": ["revPBE relaxation in a fixed cell for the elastic constants, 2 runs (17 atoms, 9×9×9 k-mesh, 5 steps): 4.6 to 6.1 min each on 16 vCPUs."]}}